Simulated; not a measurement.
{"formula": "Hf2Zr4C3Sb3", "space_group": "C2/c", "property": "electric field gradients and quadrupole couplings", "method": {"name": "r²SCAN", "program": "dft", "known_error": "In our tests on 74 crystals, 83 quadrupole couplings of various elements lay typically 10% from the measured ones, and within 25% four times in five, though small ones can be far off."}, "notes": ["The gradients are for atoms at rest. Vzz is the tensor's principal value of largest size. A coupling is the size of eQVzz/h, for the isotope's tabulated quadrupole moment Q (Stone, IAEA, INDC(NDS)-0833, 2021). A site's number counts its element's sites in the structure's order.", "Spin–orbit coupling is left out, which can move the gradients at and beside Hf and Sb. In our tests it moved some heavy elements' by next to nothing, and Bi's in Bi₂Se₃ by over half."], "values": {"sites": {"Hf": {"Vzz_1e21_V_per_m2": 6.96, "asymmetry": 0.06, "isotope": "177Hf", "quadrupole_coupling_size_MHz": 568, "highest_NQR_line_MHz": 122}, "Zr1": {"Vzz_1e21_V_per_m2": 2.45, "asymmetry": 0.05, "isotope": "91Zr", "quadrupole_coupling_size_MHz": 10.4, "highest_NQR_line_MHz": 3.13}, "Zr2": {"Vzz_1e21_V_per_m2": 2.44, "asymmetry": 0.07, "isotope": "91Zr", "quadrupole_coupling_size_MHz": 10.4, "highest_NQR_line_MHz": 3.11}, "C1": {"Vzz_1e21_V_per_m2": -0.15, "asymmetry": 0.69}, "C2": {"Vzz_1e21_V_per_m2": 0.12, "asymmetry": 0.41}, "Sb1": {"Vzz_1e21_V_per_m2": -19.2, "asymmetry": 0.22, "Vzz_axis": "at 41° to its shortest bond (to Hf)", "isotope": "121Sb", "quadrupole_coupling_size_MHz": 252, "highest_NQR_line_MHz": 74.8}, "Sb2": {"Vzz_1e21_V_per_m2": -19.3, "asymmetry": 0.22, "Vzz_axis": "at 41° to its shortest bond (to Hf)", "isotope": "121Sb", "quadrupole_coupling_size_MHz": 253, "highest_NQR_line_MHz": 75.1}}}, "structure": {"cell": {"a": 10.342, "b": 5.969, "c": 14.265, "beta": 104}, "sites": [["Hf", "8f", 0.0557, 0.084, 0.9145], ["Zr", "8f", 0.1129, 0.4183, 0.0885], ["Zr", "8f", 0.2197, 0.4157, 0.4115], ["C", "4c", 0.25, 0.25, 0], ["C", "8f", 0.0817, 0.2453, 0.5], ["Sb", "4e", 0, 0.5887, 0.25], ["Sb", "8f", 0.1639, 0.0805, 0.2497]], "relaxed_in": "r²SCAN", "starting_structure": "a calculated one from the Open Quantum Materials Database"}, "ground_state": {"method": "r²SCAN", "program": "dft", "energy_above_hull_meV_per_atom": 58, "magnetic_order": "none"}, "notes_on_the_results": {"notes": ["By Löwdin's projections, Sb1's p orbital along the axis of Vzz holds 1.33 electrons, and the two across it 1.13 each on average; Sb2's p orbital along the axis of Vzz holds 1.33 electrons, and the two across it 1.13 each on average. These counts move charge from anions to cations, so they compare only between sites with like neighbours, and to about 0.03 electron. In our tests such counts followed large changes of a gradient, but not always those of about 10%.", "At Hf, Zr1, Zr2, C1 and C2, a coarser mesh of k-points may change the gradient by up to a quarter, or by 0.04 × 10²¹ V/m² where it is small."]}, "run_times": {"this_property": ["r²SCAN single point with electric field gradients, 2 runs (24 atoms): 57 s (243 k-points) and 79 s (484 k-points) on 16 vCPUs (Intel Xeon).", "r²SCAN single point (24 atoms, 243 k-points): 73 s on 16 vCPUs (Intel Xeon).", "Together these used 56 vCPU-minutes."]}}